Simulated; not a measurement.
{"formula": "Li2CdSnS4", "space_group": "Pmn2_1", "property": "point defect", "of": {"defect": "F on S's site", "site": ["S", "2a", 0, 0.3424, 0.1089]}, "method": {"name": "r²SCAN supercell at one k-point, searched from several starting structures in PBEsol, corrected for its size, and set against HSE06's band edges", "program": "VASP 6.6.1, with our DFT code for the band edges and the permittivity, and pydefect 0.10.1 for the correction"}, "notes": ["The remaining notes are on the crystal's structure and ground state.", "The gap in r²SCAN is typically 20 to 30% too narrow, by our tests."], "caution": "Some of these results are doubtful; see the notes after them.", "structure": {"cell": {"a": 8, "b": 6.988, "c": 6.536}, "sites": [["Li", "4b", 0.2482, 0.1684, 0], ["Cd", "2a", 0, 0.3419, 0.5], ["Sn", "2a", 0, 0.6698, 0.9977], ["S", "2a", 0, 0.3424, 0.1089], ["S", "2a", 0, 0.6847, 0.63], ["S", "4b", 0.2408, 0.8375, 0.1257]], "relaxed_in": "r²SCAN", "starting_structure": "a measured one from the Crystallography Open Database"}, "values": {"host_band_gap_eV": 3.07, "stable_charges": [1, -1], "further_charges_may_be_stable": true, "transition_levels": [{"charges": "+1/-1", "above_valence_band_eV": 1.97, "below_conduction_band_eV": 1.1}], "formation_energy_with_fermi_level_at_valence_band_top_eV": {"+1": -0.19, "0": 1.83, "-1": 3.74}, "formation_energy_with_fermi_level_in_mid_gap_eV": 1.35, "growth_for_these_energies": {"favours_the_defect": "most", "chemical_potentials_from_elements_at_0_K_eV": {"F": -4.08, "S": -0.51}, "in_equilibrium_with": ["solid CdS from the Materials Project", "solid LiF from the Materials Project", "solid SnS from the Materials Project"]}, "capture_of_a_carrier": {"charge_before": -1, "captures": "hole", "zero_phonon_line_eV": 1.92, "relaxation_energy_eV": 0.89, "mean_phonon_energy_meV": 21, "huang_rhys_factor": 43.1, "classical_barrier_to_nonradiative_capture_eV": 0.29, "emission_peak_if_radiative_eV": 1.02, "emission_width_at_300_K_eV": 0.52}}, "ground_state": {"method": "r²SCAN", "program": "our DFT code", "energy_above_hull_meV_per_atom": 0, "magnetic_order": "none"}, "notes_on_the_results": {"notes": ["Charges from +1 to −1 were calculated, in a supercell of 48 atoms whose images lie 9.6 Å apart. There, at one mean-value k-point, away from Γ, VASP relaxed 13 defect structures with PBEsol, and then, with r²SCAN, the best at each charge that the defect held. A relaxation stops, often at its first step in the second functional, once it is predicted to gain under 4 meV more in the first or 8 meV in the second, and that gain is counted. One that runs out of steps may have up to 50 meV left. The size correction (after Kumagai and Oba) uses a static permittivity of 6.5 to 8.2 by axis. Of three sites it is on the one that is lowest at a charge of +1, by 0.07 and 0.07 eV in PBEsol. Its other charges were started only there, and on another site its levels may differ.", "Aligned by the mean electrostatic potential, HSE06's valence-band top lies 0.41 eV below r²SCAN's, and its conduction-band bottom 0.18 eV above r²SCAN's, whose gap is 2.48 eV with the supercell's settings. These values leave out spin–orbit coupling, which narrows the ground state's gap by 0.02 eV. Unless it is said below, a deep level stays put while those edges move, so its depth changes by that edge's shift.", "The level (+1/−1) takes more than one electron at once, but there the charge 0 lies 0.05 eV higher, so near that a negative U isn't shown.", "At a charge of +1, it has 2 Li at 2.08 to 2.14 Å and 1 Sn at 2.10 Å, where S had 1 Sn at 2.40 Å, 2 Li at 2.44 Å and 1 Cd at 2.56 Å (of which 1 Cd is now 4.03 Å away), and lies 0.6 Å off the site, and one Cd atom has moved 0.9 Å away from the defect's site. At a charge of −1, it has 2 Li at 1.81 Å and 1 Cd at 2.42 Å, where S had 1 Sn at 2.40 Å, 2 Li at 2.44 Å and 1 Cd at 2.56 Å (of which 1 Sn is now 3.10 Å away), and lies 1.0 Å off the site.", "At a charge of −1 the defect can capture a hole from the valence-band top, which frees 1.92 eV. The atoms then move, by 10.6 amu^½ Å in mass-weighted distance, and give 0.89 eV to phonons, so the emission peaks at 1.02 eV. Of that relaxation, 0.14 eV is the correction for the cell's size, mostly for the ions' polarisation beyond it. The motion and its forces are only those within the cell. By the forces that set off that motion, the phonons' mean energy is 21 meV, and so the Huang–Rhys factor is 43. That makes the band 0.32 eV wide at half its height in the cold, and 0.52 eV at 300 K. The two states' parabolas cross 0.29 eV up, which is the classical barrier to capture without light. Any error in HSE06's gap passes into these energies. This capture is at the level (0/−1), 1.92 eV above the valence-band top and 1.15 eV below the conduction-band bottom. That isn't among the levels above, since the state at a charge of 0 misses being stable by 0.05 eV where it comes nearest. In that state, with one unpaired electron and 42% of the atoms' spin on one Sn, it has 2 Li at 1.87 Å and 1 Cd at 2.40 Å, where S had 1 Sn at 2.40 Å, 2 Li at 2.44 Å and 1 Cd at 2.56 Å (of which 1 Sn is now 2.95 Å away), and lies 0.6 Å off the site. Stiff modes rule the phonons' mean energy, so the Huang–Rhys factor is a lower bound. In our tests in GaN, this method's emission peaks were 0.15 to 0.9 eV too low.", "F₂ is taken as no richer than at 1000 K and 1 bar, and all else is at 0 K. With the Fermi level less than 0.19 eV above the valence-band top its energy is below zero, so it would form until it had pushed the Fermi level back.", "Only the nearest neighbours are listed, so longer bonds may be left out. HSE06 often makes so wide a gap too narrow, by a few tenths of an eV or, in the widest, by over 2 eV, so levels may lie further from one edge or both than is given, and one just inside the true gap may be missed. The edges' error also passes into the formation energies of charged states, and of those with a shallow or localised carrier."], "on_the_method": {"known_error": "Twenty donors' levels were 0.15 eV from measured ones on average, but the seven deeper than 0.1 eV were 0.4 off and the worst 1.4; formation energies were 0.5 eV off for Schottky and Frenkel pairs, nearly all in halides, and a like calculation of neutral oxygen vacancies was 0.8 eV off."}}, "run_times": {"this_property": ["Our DFT code, r²SCAN single point (16 atoms, 36 k-points): 12 s on 4 vCPUs (Intel Xeon 6975P-C).", "Our DFT code, HSE06 single point (16 atoms, 36 k-points): 82 s on 16 vCPUs (AMD EPYC).", "Our DFT code, r²SCAN single point with band energies (16 atoms, 54 k-points, bands at 4 k-points): 20 s on 4 vCPUs (AMD EPYC).", "Our DFT code, r²SCAN DFPT Γ-point phonons, permittivity and Born charges with their ground state (16 atoms, 48 k-points, further k-points of its own for the field's response): 93 s on 16 vCPUs (Intel Xeon).", "pydefect, finite-size charge corrections, 13 runs: 2 to 3 s each on 4 vCPUs, summing to 33 s.", "Its runs, timed or not, include those on the perfect crystal, and any on an element, but not those behind its hull of competing phases."]}}